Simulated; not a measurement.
{"material": "amorphous Si₅₀K₂₉B₂₁ oxide", "nominal_atomic_percent": {"B": 8.54, "K": 11.79, "O": 59.35, "Si": 20.33}, "how_its_cells_were_made": "The learned potential PET-MAD-S 1.6 cooled 6 melts of about 98 atoms (starting temperature 3900 to 4500 K) at 110 to 120 K/ps, with its pressure corrected to DFT's, to 45% of their starting temperature, and then to 300 K in a few ps. VASP, in r²SCAN+rVV10 without spin, then relaxed each glass's atoms and volume at 0 K. Springs kept the hot anions from pairing. So fast a quench leaves more disorder than a real glass has, and the composition may really crystallise or unmix.", "caution": "Some of these results are doubtful; see the notes after them.", "cell": "Number 4 of 6. One cell's values scatter about the glass's.", "atoms_in_the_cell": {"B": 9, "K": 11, "O": 59, "Si": 20}, "structure": {"method": "A learned potential's quench, last relaxed in r²SCAN+rVV10 by our DFT code.", "cubic_cell_side_angstrom": 11.602, "positions_angstrom": {"B": [[7.57, 5.22, 5.12], [1.14, 3.22, 6.03], [5.52, 9.95, 11.31], [10.39, 2.6, 3.98], [11.52, 5.22, 8.52], [2.48, 7.21, 7.99], [8.65, 3.12, 5.51], [3.39, 3.49, 5.18], [8.27, 4.54, 7.36]], "K": [[1.21, 11.53, 5.09], [7.72, 8.23, 7.02], [6.41, 1.13, 10.34], [2.95, 9.44, 1.51], [10.21, 0.74, 9.27], [8.42, 3.35, 1.87], [2.27, 11.21, 9.85], [11.02, 8.84, 8.35], [2.67, 6.95, 4.33], [10.95, 6.09, 5.18], [0.5, 4.39, 1.64]], "O": [[2.12, 2.6, 5.47], [10.22, 6.86, 0.9], [6.9, 10.16, 11.09], [6.45, 8.05, 2.7], [4.92, 5.91, 3.21], [4.15, 4.71, 10.64], [8.15, 9.39, 4.35], [5.67, 9.38, 4.85], [3.15, 4.08, 3.89], [11.54, 10.42, 10.6], [1.96, 3.37, 11.06], [9.33, 9.68, 0.35], [4.23, 2.37, 0.37], [5.4, 3.51, 2.39], [8.01, 5.97, 2.07], [10.89, 11.43, 1.41], [11.04, 1.49, 3.39], [5.85, 6.21, 1.04], [4.33, 0.03, 5.24], [3.4, 4.54, 6.18], [0.12, 8.98, 1.26], [2.69, 5.93, 8.34], [10.56, 3.83, 3.57], [4.55, 2.64, 5.21], [0.71, 6.76, 2.63], [4.2, 1.26, 2.89], [7.91, 3.96, 4.68], [10.07, 8.11, 3.17], [2.74, 3.39, 8.51], [6.55, 10.56, 2.62], [8.62, 9.08, 9.35], [7.06, 6.16, 4.33], [10.2, 8.64, 5.81], [5.04, 4.75, 8.22], [8.56, 3.29, 6.88], [0.35, 4.32, 9.34], [3.22, 4.58, 1.44], [4.62, 10.9, 11.31], [5.91, 6.54, 10.01], [2.75, 8.33, 8.76], [6.58, 3.95, 10.25], [6.46, 1.33, 1.49], [5.19, 8.59, 11.55], [8.81, 2.63, 10.41], [7.74, 7.66, 11.56], [0.88, 1.67, 9.27], [9.49, 2.2, 5.0], [2.04, 7.65, 6.74], [6.49, 1.14, 4.12], [8.69, 5.17, 11.25], [3.94, 9.53, 6.7], [8.68, 0.61, 2.65], [8.4, 4.83, 8.68], [7.87, 5.53, 6.47], [1.45, 10.35, 7.37], [10.43, 10.6, 3.92], [3.05, 9.57, 4.15], [11.07, 6.21, 7.94], [0.2, 3.82, 6.55]], "Si": [[10.92, 10.13, 0.39], [1.46, 3.07, 9.49], [4.19, 4.56, 2.77], [5.03, 2.06, 1.74], [4.18, 9.99, 5.15], [6.47, 6.41, 2.71], [3.47, 4.62, 7.77], [3.39, 3.75, 0.06], [6.72, 9.3, 3.64], [8.71, 6.4, 0.68], [8.23, 4.05, 10.12], [4.87, 1.29, 4.42], [8.23, 9.25, 10.85], [6.05, 7.25, 11.46], [2.48, 9.2, 7.32], [9.77, 9.15, 4.4], [7.09, 0.46, 2.76], [10.25, 0.18, 2.84], [11.16, 7.65, 2.05], [5.46, 5.0, 9.76]]}}, "density": {"method": "The volume that VASP's r²SCAN+rVV10 gave after the learned potential's quench.", "known_error": "It was 4% from the measured density (root mean square) in 45 oxide glasses and dense films.", "g_per_cm3": 2.16}, "thermal_conductivity": {"method": "Calculated by the harmonic theory of Allen and Feldman, in r²SCAN+rVV10 without spin, by our plane-wave PAW DFT code. That relaxed the cell's atoms again at its volume, to 0.003 eV/Å, and found its force constants by perturbation theory, at 500 eV and Γ. They were interpolated to 4×4×4 wavevectors, with the long-ranged forces of the Born charges. A mode's diffusivity sums its couplings to the others by the heat flux, and we gave that sum's delta function a Gaussian's standard deviation of 1.4 meV, which is four spacings of the lower half of the modes. The modes have Bose–Einstein statistics, and the structure is frozen at every temperature. Anharmonicity, the long free paths of sound waves, any electrons' heat and a film's interfaces are left out.", "known_error": "It usually reads low, and it failed its check on films. For about 55 bulk oxide glasses at room temperature, it gave a median 0.8 of the measured value, and 0.65 to 1.1 for eight in ten. About a quarter of those were measured as diffusivities, which we multiplied by our own heat capacities. For 19 oxide and nitride films the median was 0.8 too, but that range was 0.5 to 1.6, and it predicted the changes between one laboratory's films no better than assuming none. In–Zn and In–Ga–Zn oxides read 0.45 to 0.75, and no oxide of Hf or Zr could be checked. Other temperatures are nearly unchecked, and the cold values can be much lower still, as Si₃N₄'s was at 100 K.", "at_300_k_w_per_m_k": 0.498, "along_x_y_and_z_at_300_k_w_per_m_k": [0.348, 0.553, 0.593], "by_temperature_w_per_m_k": {"100 K": 0.301, "150 K": 0.378, "200 K": 0.43, "250 K": 0.468, "300 K": 0.498, "400 K": 0.541, "500 K": 0.57, "600 K": 0.589}}, "dielectric_response": {"method": "Perturbation theory in r²SCAN+rVV10 by our DFT code, on a shifted 2×2×2 mesh, with the ions' part from the harmonic modes at Γ. One soft mode can dominate that part in a cell.", "known_error": "These weren't themselves checked against measurements. In 356 oxide cells both constants were a median 2% above those of a method in VASP, whose static constant erred by about 25% against measured oxides. That one was 1.6 to 1.8 times too high for five of nine films with much La or Zr, and only 0.4 to 0.6 of the four highest measured constants, those of Nb₂O₅, SrTa₂O₆, LaLuO₃ and a bismuth borate.", "electronic_dielectric_constant": 2.15, "static_dielectric_constant": 5.01, "mean_born_charges_e": {"B": 1.97, "K": 1.16, "O": -1.55, "Si": 3.03}}, "notes_on_the_results": {"caution": ["In this cell, as last relaxed in r²SCAN+rVV10 by our DFT code, boron has only two neighbours within 2 Å at 2 of 9 sites. The learned potential's fast quench often leaves such atoms, which a real glass needn't have. In r²SCAN+rVV10, cells with them typically have a harmonic mode at 1,800 to 2,100 cm⁻¹, which cells without them lack."]}, "run_times": ["r²SCAN+rVV10 relaxation, perturbation theory with a field and Allen–Feldman sums in our DFT code (99 atoms): 470 s on 16 vCPUs (AMD EPYC)."]}